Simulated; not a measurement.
{"formula": "TiP2O7", "space_group": "Pa-3", "property": "effective masses", "method": {"name": "r²SCAN without spin–orbit coupling or phonons, as the bare bands' conductivity masses, averaged over each edge's carriers at 300 K", "program": "The DFT code and BoltzTraP2 26.3.1", "known_error": "We have no test on bands as narrow as its holes', whose masses depend strongly on the functional, and whose real carriers often hop as small polarons, while in our tests the electrons' masses of 12 semiconductors were 8% off HSE06's."}, "notes": ["The distance to the next band is the least at one k-point, among the states within 0.1 eV of the edge.", "Coordinates of k are in the reciprocal axes of the conventional cell.", "The remaining notes are on the crystal's structure and ground state.", "A real form can lie above another if it is made at high pressure or temperature. DFT can also misrank two forms, as r²SCAN puts rutile above anatase, and hcp Co above bcc.", "In a wide-gap oxide of Ti, V, Nb, Ta, Mo or W, the gap in r²SCAN is typically 0 to 15% below the measured edge of absorption, by our tests."], "structure": {"cell": {"a": 8.142}, "sites": [["Ti", "4a", 0, 0, 0], ["P", "8c", 0.3883, 0.3883, 0.3883], ["O", "4b", 0.5, 0.5, 0.5], ["O", "24d", 0.0583, 0.7129, 0.4147]], "relaxed_in": "r²SCAN", "starting_structure": "a calculated one from the Materials Project"}, "values": {"electron_mass_mₑ": 1.8, "electron_density_of_states_mass_mₑ": 3.3, "effective_density_of_conduction_states_at_300_K_per_cm3": 1.5e+20, "conduction_bottom_at": "Γ", "distance_to_the_next_conduction_band_eV": 0.0, "hole_mass_mₑ": 9.6, "hole_density_of_states_mass_mₑ": 21, "effective_density_of_valence_states_at_300_K_per_cm3": 2.5e+21, "valence_top_at": "near k = (0.33, 0, 0.2)", "distance_to_the_next_valence_band_eV": 0.0}, "ground_state": {"method": "r²SCAN", "program": "dft", "energy_above_hull_meV_per_atom": 26, "magnetic_order": "none"}, "notes_on_the_results": {"notes": ["Three bands meet at the conduction bottom.", "The remaining notes are on the crystal's structure and ground state.", "The crystal lies 26 meV per atom above another structure of this formula, one built by analogy with a form of TiAs₂O₇, in space group P2_1/c."]}, "run_times": {"this_property": ["r²SCAN single point with band energies, 5 runs (40 atoms, 3×3×3 k-mesh): from 6 s (bands at 11 k-points) to 48 s (bands at 320 k-points) on 16 vCPUs (AMD EPYC), summing to 2.4 min.", "r²SCAN single point with band energies (40 atoms, 3×3×3 k-mesh, bands at 1 k-point): 13 s on 4 vCPUs (AMD EPYC).", "BoltzTraP2, band interpolation and Boltzmann transport (40 atoms, 22 bands, 179 irreducible k-points): 4 s on 4 vCPUs (AMD EPYC).", "Together these used 40 vCPU-minutes."]}}